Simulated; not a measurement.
{"formula": "DyP", "space_group": "Fm-3m", "property": "surface energy and work function", "of": {"face": "(1 1 1)", "termination": "half a plane of Dy, with P at 1.63 Å beneath it as cut"}, "method": {"name": "r²SCAN on a slab", "program": "our DFT code", "known_error": "In our r²SCAN tests, work functions were 0.2 eV too low on average and up to 0.7 (37 faces of 16 crystals), and five elements' mean surface energies within 21% of measurement; compounds' are untested."}, "notes": ["The surface stress is rough: in our test on one face of a metal, it went from 0.8 to 1.9 N/m with the mesh and the thickness.", "The cut leaves half of one plane on each side, and a face that ends in a whole plane can have very different values.", "The cut breaks 21.6 Dy–P (2.83 Å) bonds per nm², for the two new faces together.", "The slab is bare and stoichiometric. A learned potential (PET-OMat) chose its cut and starting positions, from which r²SCAN relaxed it. A reconstruction may have been missed, and no other thickness was tried.", "The remaining notes are on the crystal's structure and ground state.", "Dy is calculated as trivalent, with its 4f electrons held in the core, so their moment and levels are left out. Its PAW file is pslibrary's, regenerated with an added f projector that was set by agreement with VASP."], "values": {"surface_energy_J_per_m2": 2.06, "work_function_eV": 1.85, "tensile_surface_stress_averaged_over_directions_N_per_m": -0.9, "outer_atoms_move_out_from_slab_middle_A": {"Dy": -0.4}}, "structure": {"cell": {"a": 5.665}, "sites": [["Dy", "4a", 0, 0, 0], ["P", "4b", 0.5, 0.5, 0.5]], "relaxed_in": "r²SCAN", "starting_structure": "a calculated one from the Materials Project", "slab": {"atoms": 20, "thickness_A": 16.4, "surface_cell": {"a": 4.01, "b": 6.94, "gamma": 90.0}}}, "ground_state": {"method": "r²SCAN", "program": "our DFT code", "energy_above_hull_meV_per_atom": 0, "magnetic_order_without_4f_moments": "none"}, "run_times": {"this_property": ["The learned potential PET-OMat, first guess at the structure, which DFT may not use (2 atoms): 10 s on 4 vCPUs (AMD EPYC).", "The learned potential PET-OMat, screening and relaxations of candidate slabs, 3 runs (at most 112 atoms): from 15 s to 38 s (both of those: 1 face) on 16 vCPUs, summing to 80 s.", "Our DFT code, r²SCAN relaxation in a fixed cell (12 atoms, 81 k-points, cell with vacuum, 4 steps): 23 s on 4 vCPUs (Intel Xeon 6975P-C).", "Our DFT code, r²SCAN relaxation in a fixed cell, 3 runs (cell with vacuum): from 13 s (16 atoms, 63 k-points, 4 steps) to 36 s (32 atoms, 35 k-points, 5 steps) on 16 vCPUs (AMD EPYC), summing to 70 s.", "Our DFT code, r²SCAN single point, 5 runs: from 19 s (12 atoms, 196 k-points, cell with vacuum) to 57 s (4 atoms, 2,310 k-points) on 4 vCPUs, summing to 3.6 min.", "Our DFT code, r²SCAN single point, 3 runs (cell with vacuum): from 18 s (16 atoms, 140 k-points) to 43 s (32 atoms, 70 k-points) on 16 vCPUs (AMD EPYC), summing to 87 s.", "Together these used 80 vCPU-minutes.", "These runs were for 4 cuts of its faces together."]}}